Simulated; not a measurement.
{"formula": "Ca5(BO3)3F", "space_group": "Cm", "property": "the gap and the moments in a hybrid functional", "method": {"name": "a hybrid functional, starting from the crystal as relaxed in r²SCAN", "program": "dft", "settings": {"hybrid": "r2SCAN0"}, "run_in": "r²SCAN0", "as_run": ["The DFT code calculated the crystal as relaxed in r²SCAN, with no atom moved, in r²SCAN0, which has 25% exact exchange at every range, with the rest of exchange and correlation from r²SCAN."], "in_general": "Bands and any moments are made self-consistent in the hybrid from the ground state's magnetic order, with atoms held and without spin–orbit coupling. The less a crystal screens, the more exact exchange it needs. In our tests against 125 nonmagnetic solids' measured gaps, HSE06 was mostly nearer where PBE0 gave under 5 eV, which averaged 0.5 too wide. PBE0 was nearer above. Beyond 6.5 eV both fell short. The DFT code gives the levels and the moments, and our own scripts find the band edges among them."}, "notes": ["The DFT code calculated the crystal as relaxed in r²SCAN, with no atom moved, in r²SCAN0, which has 25% exact exchange at every range, with the rest of exchange and correlation from r²SCAN."], "structure": {"cell": {"a": 8.122, "b": 16.041, "c": 3.534, "beta": 100.77}, "sites": [["Ca", "2a", 0, 0, 0], ["Ca", "4b", 0.112, 0.3824, 0.2933], ["Ca", "4b", 0.235, 0.1783, 0.6357], ["B", "2a", 0.3542, 0, 0.6758], ["B", "4b", 0.4194, 0.304, 0.0495], ["O", "2a", 0.1822, 0, 0.5869], ["O", "4b", 0.0569, 0.1453, 0.06], ["O", "4b", 0.2639, 0.3272, 0.8476], ["O", "4b", 0.4321, 0.2282, 0.2368], ["O", "4b", 0.4413, 0.0742, 0.7212], ["F", "2a", 0.7952, 0, 0.3928]], "relaxed_in": "r²SCAN", "starting_structure": "a measured one from the Crystallography Open Database"}, "values": {"band_gap_by_r²SCAN0_in_eV": 7.1}, "notes_on_the_results": {"notes": ["Band gap (r²SCAN0): 7.10 eV, direct, at Γ. r²SCAN's own gap is 4.91 eV, and direct."]}, "run_times": {"this_calculation": ["r²SCAN0 single point with band energies (18 atoms, 24 k-points, bands at 4 k-points): 57 s on 16 vCPUs (Intel Xeon)."]}}